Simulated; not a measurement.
{"formula": "Ti4CSe5", "space_group": "C2/m", "property": "optical response and colour of a metal", "method": {"name": "r²SCAN", "program": "dft", "known_error": "In our tests on 21 metals, its reflectance near 633 nm missed the measured one by 4 percentage points in the median, but by 19 to 28 in copper, TiN and AuAl₂, and in an earlier test by 38 in VN."}, "notes": ["The spectrum is that of independent particles, without local fields or spin–orbit coupling. The free electrons' damping isn't calculated, but taken as 0.1 eV. The transitions between bands are smeared by 0.1 eV, and their lifetimes, which would smooth peaks and dips, are left out.", "A reflectance is a flat surface's at normal incidence, and the colour is that of its mirror reflection in daylight. They and ε are means over polarisations. The film is free-standing and has that mean ε, and the sunlight is AM1.5G. The sphere is far smaller than the wavelength, and a value for a range is a mean over photon energy. The dip is the lowest clear local minimum from 390 to 750 nm, and its place is only rough.", "The lowest plasmon is taken as the first energy at which ε₁ rises through zero with an ε₂ under 2, or under 5 if that zero is sharp. The strongest peak of energy loss can lie far higher. Over 8 eV ε₁ often grazes zero, so the plasmon can be many eV wide, and another zero could have counted. Its energy hasn't been tested against measurement."], "values": {"unscreened_plasma_energy_of_free_electrons_eV": 2.5, "least_unscreened_plasma_energy_over_polarisations_eV": 1.15, "polarisation_of_plasmon_and_onset": "in the direction in which the crystal conducts best", "lowest_plasmon_eV": 20.3, "interband_onset_eV": null, "reflectance_percent": {"450 nm": 32, "550 nm": 38, "633 nm": 46, "650 nm": 47}, "permittivity_at_633_nm": {"ε1": 3.5, "ε2": 13}, "dip_in_reflectance": {"wavelength_nm": 470, "reflectance_percent": 31}, "interband_ε2": {"0.5 eV": 11, "0.75 eV": 14, "1 eV": 14, "1.25 eV": 14, "1.5 eV": 15, "2 eV": 12, "3 eV": 8.8, "5 eV": 8.7}, "colour_CIELAB": {"L*": 68, "a*": 6, "b*": 8, "C*": 10}, "sunlight_absorbed_by_an_opaque_piece_percent": 57, "daylight_through_a_10_nm_film_percent": 41, "width_of_hyperbolic_range_eV": 0.08, "absorption_of_a_small_sphere_in_water_um2_per_um3": {"400 to 700 nm": 15, "700 to 1350 nm": 5.2}, "mean_interband_ε2_from_800_to_2500_nm": 14}, "structure": {"cell": {"a": 15.676, "b": 3.402, "c": 7.082, "beta": 102.25}, "sites": [["Ti", "4i", 0.1386, 0, 0.0684], ["Ti", "4i", 0.4992, 0, 0.2145], ["C", "2a", 0, 0, 0], ["Se", "2c", 0, 0, 0.5], ["Se", "4i", 0.3326, 0, 0.1738], ["Se", "4i", 0.338, 0, 0.6679]], "relaxed_in": "r²SCAN", "starting_structure": "a calculated one from the Alexandria database"}, "ground_state": {"method": "r²SCAN", "program": "dft", "energy_above_hull_meV_per_atom": 74, "magnetic_order": "none"}, "notes_on_the_results": {"notes": ["The free electrons' plasma energy is 2.50 eV (3.7 along b, 2.0 at 11° from c and 1.2 at 23° from a). The plasmon is given for light polarised in the direction in which the crystal conducts best. That polarisation's ε₁ first rises through zero at 0.93 eV, but with an ε₂ of 21 that is too damped to count as a plasmon. The lowest zero that is sharp, or has little loss, is the plasmon at 20.30 eV.", "Up to 8 eV, the mean ε₂ of the transitions between bands has local peaks of 16 at 1.7 eV and 12 at 4.0 eV. For light polarised in the direction in which the crystal conducts best, the ε₂ of the transitions between bands is already over 1 at 0.3 eV, the lowest energy that is looked at, so no onset is given. A clear window, in which it stays under 1 just above the plasmon, is looked for only where the plasmon lies under 5 eV.", "At 633 nm, by axis, ε is −2.5 + 11i along b, 2.7 + 17i along c and 10 + 12i perpendicular to the bc plane. Depending on the polarisation, the reflectance runs from 40 to 49%, a contrast of 8 points by the unrounded values.", "Between 0.5 and 5 eV, a small sphere of it in water absorbs with its most prominent peak at 2.28 eV, where its cross-section for each volume is 18 μm² per μm³ and ε is 0.71 + 6.9i for the polarisation that absorbs most. By 5 eV that cross-section has risen further, to 54. The sphere's plasmon needs ε₁ near −3.5 and a small ε₂.", "From 0.49 eV to 0.57 eV the crystal is hyperbolic: ε₁ is negative for one polarisation and positive for another, and in both larger in size than ε₂. The loss matters least at 0.52 eV, where ε is −30 + 23i along b and 11 + 8.1i nearly perpendicular to the bc plane. Its lower end is set by the positive ε₁, and just beyond it ε is 9.4 + 10i nearly perpendicular to the bc plane. Its upper end is set by the negative ε₁, and just beyond it ε is −18 + 19i along b."]}, "run_times": {"this_property": ["r²SCAN single point with independent-particle optics (10 atoms, 405 k-points, 142 bands, k·p interpolation between the k-points): 43 s on 16 vCPUs (AMD EPYC)."]}}